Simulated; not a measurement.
{"title": "Co-reactant's ligand exchange, on hydroxylated monoclinic HfO₂(-111), with 2.3 terminal OH and 2.3 bridging OH per nm²: first Hf(NEtMe)₄ binds at O–H and loses NEtMe as HNEtMe; then the grafted group loses NEtMe as HNEtMe to another O–H; and in this step H₂O replaces the grafted group's NEtMe with OH, releasing HNEtMe", "sort": "co-reactant's ligand exchange", "process": "Steps of this sort occur in a co-reactant's half-cycle of atomic layer deposition. These molecules and this surface are one of many combinations that were calculated for comparison, and need not be a working process.", "equation": "(O)₂Hf(NEtMe)₂* + H₂O → (O)₂Hf(NEtMe)(OH)* + HNEtMe", "notation": "A star marks what is bound to the surface. The atoms before a grafted atom count the surface's hydrogens that its ligands have taken, and it may be bonded to more. NEtMe is ethylmethylamido.", "surface": "hydroxylated monoclinic HfO₂(-111), with 2.3 terminal OH and 2.3 bridging OH per nm², carrying the product of O–H* + Hf(NEtMe)₄ → O–Hf(NEtMe)₃* + HNEtMe, and then of O–H* + O–Hf(NEtMe)₃* → (O)₂Hf(NEtMe)₂* + HNEtMe. Its Hf atom is bonded to three O of the face's own", "molecules": ["Hf(NEtMe)₄, tetrakis(ethylmethylamido)hafnium (TEMAH)", "H₂O, water", "HNEtMe, ethylmethylamine"], "series": [{"series": "on several surfaces: first Hf(NEtMe)₄ binds at X–H and loses NEtMe as HNEtMe; then the grafted group loses NEtMe as HNEtMe to another X–H; and in this step H₂O replaces the grafted group's NEtMe with OH, releasing HNEtMe", "what_changes": "the surface", "here": "hydroxylated monoclinic HfO₂(-111), with 2.3 terminal OH and 2.3 bridging OH per nm²"}, {"series": "on hydroxylated monoclinic HfO₂(-111), with 2.3 terminal OH and 2.3 bridging OH per nm²: first HfL₄ binds at O–H and loses L as HL; then the grafted group loses L as HL to another O–H; and in this step H₂O replaces the grafted group's L with OH, releasing HL", "what_changes": "the ligand L", "here": "NEtMe"}, {"series": "on hydroxylated monoclinic HfO₂(-111), with 2.3 terminal OH and 2.3 bridging OH per nm²: H₂O replaces one NEtMe of grafted Hf(NEtMe)₄", "what_changes": "the number of ligands lost to the surface before", "here": 2}], "method": {"slab": "The slab was cut from the bulk crystal, with 3 trilayers, of which the lowest is held. Water was split on it, at places that were sought with the learned potential PET-MAD and ranked in r²SCAN+rVV10. Its back has the same ending, which is held too. The cell has r²SCAN+rVV10's own lattice constants. A terminal OH can lean over to bridge two Hf at almost no change of energy, so an adsorbate can move it. On the like face of ZrO₂ every OH is bridging. For this record DFT relaxed all but the 45 held atoms of the slab's 149 (Hf₃₇C₆H₂₆N₂O₇₈), in a periodic cell of 11.87 by 12.09 Å at 114° (1.31 nm²) that is 27.5 Å high.", "dft": "Plane-wave PAW DFT in our DFT code, with a cutoff of 540 eV (around which the plane waves fade out), the Γ point alone, Gaussian smearing of 0.01 eV and a dipole correction. Each gas is one molecule in a box, at the same cutoff. Structures were converged on r²SCAN+rVV10's own forces, to 0.03 eV/Å unless a doubt says otherwise, by our optimiser, in which a learned potential only chooses the next point. Each energy is then a single point with a search for lower electronic states, magnetic ones included. The values in HSE06-D3(BJ), rev-vdW-DF2, RPBE and ωB97M-V are such single points on r²SCAN+rVV10's structures, and not those methods' own minima or saddles. RPBE has no dispersion term, so can put a state that dispersion binds, as it does a large adsorbed molecule, far too high.", "search": "Paths were searched with the potential PET-MAD (PET-MAD-S 1.6, learned from r²SCAN without spin), with D3(BJ) added. From 4 choices of reacting atoms it relaxed 197 poses with the bonds half made, tried to climb from 32 of them to saddles, and drove the bonds from 20 other starts, and found 19 paths, repeats included. The choices were of these sorts: at the grafted Hf, with the molecule's hydrogen going straight to the NEtMe; at the grafted Hf, with the molecule's proton passed on by an OH bonded to one Hf; at the grafted Hf, with the molecule's proton passed on by an OH bonded to two Hf. A second learned potential made 161 further searches for saddles and relaxed 200 poses of the adsorbed gas. The path that is given began as the second potential's proposal. 6 of the lowest paths were then tried in DFT. The record gives one that runs downhill from the gas if there is one, and otherwise the lowest, preferring those without side reactions. Each saddle has a negative curvature in DFT, and was followed down on both sides. A lower path, or another reaction altogether, may exist. Any barrier between the gas and the path's start wasn't searched for in DFT.", "zero_point_terms": "They are harmonic, from the vibrations of 20 atoms at and around the reacting bonds, with all the others held. Each is for r²SCAN+rVV10's own states, and needn't suit a method whose value is between others. None is given for a value whose free molecule isn't wholly among those atoms.", "warnings": "The optimiser's points go through the program's interface for dynamics, which can warn of a trajectory's energy whenever the search jumps to an unrelated structure. A real change of electronic state at a given structure shows against its single point, and is then listed as a doubt."}, "known_errors": ["This sort of step missed our check against measurements. Against 4 measured apparent activation energies, of silanes with silica's OH and of water with Al–CH₃, with zero-point terms added, r²SCAN+rVV10 was off by 0.27 eV on average (31% of their mean size), and too low in 2. On the same structures the error was 0.26 eV (30%) in HSE06-D3(BJ), 0.28 eV (33%) in rev-vdW-DF2, 0.48 eV (56%) in RPBE. Of 5 differences over 0.3 eV between those cases, r²SCAN+rVV10 had the right sign in 3, and was off by 0.45 eV (55%) on average. One reference was measured in supercritical CO₂, and one is our slope through two measured rates. No barrier of a metal precursor, or on a nitride, was checked. As a rough test of energies, one molecule's ligand exchanges in r²SCAN+rVV10 released this share of a whole cycle's measured heat, which includes the film's condensation: 72% for Al₂O₃.", "In 97 random steps of this kind, searched with one potential, a second search with twice the tries found a path more than 0.1 eV lower, or one with no barrier, in 16, where barriers averaged 0.9 eV. Three slower ones hadn't ended, and neither search can find a mechanism that wasn't among its routes.", "On our structures, mostly of non-metals, VASP's single points repeated 133 of r²SCAN+rVV10's barriers to 0.008 eV on average (1% of their mean size), and 159 reaction energies to 0.012 eV (1%). A finer k-mesh moved such values by under 0.01 eV on average (under 1%), and by 0.17 eV at most.", "Energies are electronic ones, extrapolated to no smearing, with no zero-point, thermal or entropy terms and no spin–orbit coupling. They hold for this slab and coverage, and the slab's size wasn't varied for this case."], "doubts": ["Some of these results are doubtful; see the notes after them."], "reacting_bonds": {"site_and_mechanism": "at the grafted Hf, with the molecule's proton passed on by an OH bonded to one Hf", "bonds_to_form": ["Hf125–O150", "H151–O122", "H124–N128"], "bonds_to_break": ["O150–H151", "O122–H124"], "bonds_free_to_break_or_stay": ["Hf100–N128", "Hf125–N128"]}, "outcome": "Two saddles were found on the path. The path's largest rise is from the adsorbed complex to the products apart.", "values": [{"quantity": "barrier", "definition": "The energy of saddle 1 less that of the adsorbed complex. It's the path's largest rise from a minimum to a later saddle. The path itself starts 0.06 eV above the latter, and no barrier between those two was calculated.", "eV": {"r²SCAN+rVV10": 0.77, "HSE06-D3(BJ)": 0.82, "rev-vdW-DF2": 0.7, "RPBE": 0.64, "ωB97M-V": 0.92}, "agreement": "The slab's 4 methods with dispersion span 0.22 eV, or 29% of r²SCAN+rVV10's value.", "zero_point_term_to_add_eV": {"r²SCAN+rVV10": -0.11}}, {"quantity": "saddle's energy from the gas", "definition": "The energy of saddle 1 less that of the reactants apart. It's negative where the saddle lies below the gas's level.", "eV": {"r²SCAN+rVV10": -0.62, "HSE06-D3(BJ)": -0.45, "rev-vdW-DF2": -0.49, "RPBE": 0.04, "ωB97M-V": -0.39}, "agreement": "The slab's 4 methods with dispersion agree on the sign, and span 0.23 eV, or 37% of r²SCAN+rVV10's value. RPBE, without dispersion, has the opposite sign to r²SCAN+rVV10.", "zero_point_term_to_add_eV": {"r²SCAN+rVV10": -0.02}}, {"quantity": "reverse barrier", "definition": "The energy of saddle 1 less that of the path's end. It's the largest such rise on the way back from the path's end.", "eV": {"r²SCAN+rVV10": 0.71, "HSE06-D3(BJ)": 0.77, "rev-vdW-DF2": 0.68, "RPBE": 0.77, "ωB97M-V": 0.85}, "agreement": "The slab's 4 methods with dispersion span 0.17 eV, or 24% of r²SCAN+rVV10's value.", "zero_point_term_to_add_eV": {"r²SCAN+rVV10": -0.21}}, {"quantity": "largest rise", "definition": "Each method's own largest rise from one state to a later one, between the reactants and the products, among the states that it calculated. In r²SCAN+rVV10 it's from the adsorbed complex to the products apart.", "eV": {"r²SCAN+rVV10": 1.44, "HSE06-D3(BJ)": 1.42, "rev-vdW-DF2": 1.18, "RPBE": 0.64, "ωB97M-V": 1.54}, "agreement": "The slab's 4 methods with dispersion span 0.36 eV, or 25% of r²SCAN+rVV10's value."}, {"quantity": "adsorption energy", "definition": "The energy of the adsorbed complex less that of the reactants apart. It's negative where the gas binds, before it reacts. Only places near the reacting sites were searched.", "eV": {"r²SCAN+rVV10": -1.4, "HSE06-D3(BJ)": -1.26, "rev-vdW-DF2": -1.19, "RPBE": -0.6, "ωB97M-V": -1.32}, "agreement": "The slab's 4 methods with dispersion agree on the sign, and span 0.21 eV, or 15% of r²SCAN+rVV10's value. RPBE, without dispersion, has the same sign as r²SCAN+rVV10.", "zero_point_term_to_add_eV": {"r²SCAN+rVV10": 0.1}}, {"quantity": "reaction energy", "definition": "The energy of the products apart less that of the reactants apart. It's negative where the step releases energy. The surface after was relaxed from this path's end, and may not be in its lowest form.", "eV": {"r²SCAN+rVV10": 0.04, "HSE06-D3(BJ)": 0.15, "rev-vdW-DF2": -0.01, "RPBE": -0.95, "ωB97M-V": 0.23}, "agreement": "The slab's 4 methods with dispersion lie on both sides of zero, and span 0.24 eV. RPBE, without dispersion, has the opposite sign to r²SCAN+rVV10."}, {"quantity": "reaction energy to the lowest product found", "definition": "The same equation's energy, to the lowest product of a separate search over sites and conformers, which a learned potential proposed and DFT relaxed. No path to that product was calculated. This case's series take this value. Its route or site, before it relaxed: at the grafted Hf, with the molecule's hydrogen going straight to the NEtMe. In it Hf100 is bonded to O103, O79, O94, O109, O150, O88 and O112; Hf125 is bonded to O120, N140, O115, O150 and O112; O150 is bonded to H152, Hf125 and Hf100.", "eV": {"r²SCAN+rVV10": -0.71, "HSE06-D3(BJ)": -0.58, "rev-vdW-DF2": -0.7, "RPBE": -1.5, "ωB97M-V": -0.62}, "agreement": "The slab's 4 methods with dispersion agree on the sign, and span 0.13 eV, or 18% of r²SCAN+rVV10's value. RPBE, without dispersion, has the same sign as r²SCAN+rVV10."}, {"quantity": "reaction energy before anything leaves", "definition": "The energy of the path's end less that of the reactants apart.", "eV": {"r²SCAN+rVV10": -1.34, "HSE06-D3(BJ)": -1.21, "rev-vdW-DF2": -1.17, "RPBE": -0.73, "ωB97M-V": -1.24}, "agreement": "The slab's 4 methods with dispersion agree on the sign, and span 0.17 eV, or 13% of r²SCAN+rVV10's value. RPBE, without dispersion, has the same sign as r²SCAN+rVV10.", "zero_point_term_to_add_eV": {"r²SCAN+rVV10": 0.19}}, {"quantity": "desorption energy of what leaves", "definition": "The energy of the products apart less that of the path's end. It includes the surface's relaxation afterwards, and no barrier to it was searched for.", "eV": {"r²SCAN+rVV10": 1.38, "HSE06-D3(BJ)": 1.36, "rev-vdW-DF2": 1.16, "RPBE": -0.22, "ωB97M-V": 1.46}, "agreement": "The slab's 4 methods with dispersion agree on the sign, and span 0.30 eV, or 22% of r²SCAN+rVV10's value. RPBE, without dispersion, has the opposite sign to r²SCAN+rVV10."}], "rate_constants": {"about": "log₁₀ of rates in s⁻¹ over one saddle at one site, by harmonic transition-state theory. Each takes its method's energies, and r²SCAN+rVV10's quantum vibrations of the atoms that the zero-point terms cover, with those under 50 cm⁻¹ raised to that. The spread is that of the methods with dispersion. It isn't the whole error, since tunnelling, other paths, anharmonic motion and the other atoms' entropy are left out. None is given where a barrier is too low for the theory, or from a molecule that the method binds by under 3kT. They haven't been checked against measurements, and aren't rates of growth or etching.", "tables": [{"of": "From the adsorbed complex over saddle 1. The molecule can desorb instead, so this doesn't rank gases by how readily they react. The products lie above this saddle, so the whole step can be far slower.", "rates": [{"celsius": 100, "log10_per_second": {"r²SCAN+rVV10": 3.9, "HSE06-D3(BJ)": 3.3, "rev-vdW-DF2": 4.9, "RPBE": 5.7, "ωB97M-V": 1.8}, "spread_in_decades": 3.1}, {"celsius": 200, "log10_per_second": {"r²SCAN+rVV10": 5.8, "HSE06-D3(BJ)": 5.3, "rev-vdW-DF2": 6.6, "RPBE": 7.2, "ωB97M-V": 4.2}, "spread_in_decades": 2.4}, {"celsius": 300, "log10_per_second": {"r²SCAN+rVV10": 7.1, "HSE06-D3(BJ)": 6.7, "rev-vdW-DF2": 7.7, "RPBE": 8.2, "ωB97M-V": 5.7}, "spread_in_decades": 2.0}, {"celsius": 400, "log10_per_second": {"r²SCAN+rVV10": 8.0, "HSE06-D3(BJ)": 7.6, "rev-vdW-DF2": 8.5, "RPBE": 8.9, "ωB97M-V": 6.8}, "spread_in_decades": 1.7}]}, {"of": "Backwards from the path's end over saddle 1. The molecule can desorb instead, so this doesn't rank gases by how readily they react.", "rates": [{"celsius": 100, "log10_per_second": {"r²SCAN+rVV10": 6.0, "HSE06-D3(BJ)": 5.3, "rev-vdW-DF2": 6.5, "RPBE": null, "ωB97M-V": 4.2}, "spread_in_decades": 2.3}, {"celsius": 200, "log10_per_second": {"r²SCAN+rVV10": 7.5, "HSE06-D3(BJ)": 7.0, "rev-vdW-DF2": 7.9, "RPBE": null, "ωB97M-V": 6.1}, "spread_in_decades": 1.8}, {"celsius": 300, "log10_per_second": {"r²SCAN+rVV10": 8.5, "HSE06-D3(BJ)": 8.1, "rev-vdW-DF2": 8.8, "RPBE": null, "ωB97M-V": 7.4}, "spread_in_decades": 1.4}, {"celsius": 400, "log10_per_second": {"r²SCAN+rVV10": 9.2, "HSE06-D3(BJ)": 8.8, "rev-vdW-DF2": 9.5, "RPBE": null, "ωB97M-V": 8.2}, "spread_in_decades": 1.3}]}]}, "states": {"about": "All of these are r²SCAN+rVV10's, unless a key names another method. An atom's number is its place in the cell, and a bonded neighbour is any atom within about 1.3 times the sum of the covalent radii, which at a saddle can be a mere contact. Energies count from the surface before the step, with any arriving gas far away. An imaginary wavenumber is from DFT's curvature along a direction that the optimiser's model gave, so its size is a lower limit. Stiff vibrations are the harmonic ones above 1300 cm⁻¹, of the atoms around the reacting bonds alone. A slab's gap and edges are those of the whole thin slab at its k-points, surface states and underside included, so they aren't the material's own. Where a molecule has no bound empty level, its LUMO is a state of its box. The dipole is the whole cell's, and is positive where its positive end is on top.", "in_order": [{"state": "the surface before the step", "is": "a minimum", "lengths_Å": {"H124–N128": 4.62, "O122–H124": 0.96, "Hf100–N128": 2.35, "Hf125–N128": 2.23}, "bonded_neighbours_Å": {"Hf100": "O109 2.09, O103 2.09, O94 2.13, O79 2.13, O88 2.28, O112 2.29, N128 2.35", "O122": "H124 0.96, Hf99 2.04", "H124": "O122 0.96", "Hf125": "O120 1.90, O115 2.07, O112 2.29, N140 2.03, N128 2.23", "N128": "C129 1.47, C127 1.49, Hf125 2.23, Hf100 2.35"}, "bader_charges_e": {"Hf100": 2.71, "O122": -1.25, "H124": 0.57, "Hf125": 2.52, "N128": -1.28}, "gap_eV": {"r²SCAN+rVV10": 3.33, "HSE06-D3(BJ)": 4.32}, "band_edges_from_the_vacuum_eV": {"r²SCAN+rVV10": {"highest_filled": -5.21, "lowest_empty": -1.88}, "HSE06-D3(BJ)": {"highest_filled": -5.82, "lowest_empty": -1.5}}, "dipole_e_Å": 0.27}, {"state": "the arriving gas", "is": "a molecule of H₂O", "lengths_Å": {"O150–H151": 0.96}, "stiff_vibrations_per_cm": [1642, 3811, 3913], "bonded_neighbours_Å": {"O150": "H151 0.96, H152 0.96", "H151": "O150 0.96"}, "bader_charges_e": {"O150": -1.13, "H151": 0.57}, "homo_lumo_gap_eV": {"r²SCAN+rVV10": 7.22, "HSE06-D3(BJ)": 7.97}}, {"state": "the adsorbed complex", "is": "a minimum off the path, the lowest that was found with the gas whole, which may lie at another site", "energy_eV": -1.4, "lengths_Å": {"O150–H151": 1.03, "O150–Hf108": 2.22, "H151–O122": 1.51}, "bonded_neighbours_Å": {"Hf108": "O95 2.04, O82 2.08, O115 2.14, O87 2.16, O150 2.22, O113 2.25, O110 2.25", "O122": "H124 0.96, Hf99 2.08", "O150": "H152 0.97, H151 1.03, Hf108 2.22", "H151": "O150 1.03"}, "bader_charges_e": {"Hf108": 2.76, "O122": -1.26, "O150": -1.24, "H151": 0.66, "sum over the atoms from the gas": 0.02}, "gap_eV": {"r²SCAN+rVV10": 3.56, "HSE06-D3(BJ)": 4.55}, "dipole_e_Å": 0.43, "other_bonds_since_the_reactants": "Hf108–O150 formed"}, {"state": "the path's start", "is": "a minimum", "energy_eV": -1.33, "lengths_Å": {"Hf125–O150": 4.02, "H151–O122": 1.49, "H124–N128": 2.69, "O150–H151": 1.04, "O122–H124": 0.96, "Hf100–N128": 2.38, "Hf125–N128": 2.27}, "other_bonds_since_the_reactants": "Hf108–O150 formed"}, {"state": "saddle 1", "is": "a saddle", "energy_eV": -0.62, "lengths_Å": {"Hf125–O150": 4.29, "H151–O122": 0.99, "H124–N128": 1.4, "O150–H151": 1.76, "O122–H124": 1.17, "Hf100–N128": 2.41, "Hf125–N128": 2.86}, "angles_deg": {"H151–O150–Hf125": 149, "N128–Hf125–O150": 175, "O150–H151–O122": 157, "H124–O122–H151": 117, "O122–H124–N128": 169, "Hf100–N128–H124": 89, "Hf125–N128–H124": 158}, "imaginary_wavenumber_per_cm": 837, "bonded_neighbours_Å": {"Hf100": "O103 2.04, O79 2.07, O109 2.09, O94 2.14, O88 2.29, O112 2.31, N128 2.41", "O122": "H151 0.99, H124 1.17, Hf99 2.12", "H124": "O122 1.17", "Hf125": "O120 1.89, O115 1.98, O112 2.17, N140 2.03", "N128": "C129 1.48, C127 1.48, Hf100 2.41", "O150": "H152 0.96, Hf108 2.05", "H151": "O122 0.99"}, "bader_charges_e": {"Hf100": 2.7, "O122": -1.28, "H124": 0.57, "Hf125": 2.5, "N128": -1.23, "O150": -1.25, "H151": 0.64}, "gap_eV": {"r²SCAN+rVV10": 3.33, "HSE06-D3(BJ)": 4.33}, "dipole_e_Å": 0.41, "other_bonds_since_the_reactants": "Hf108–O150 formed"}, {"state": "intermediate 1", "is": "a minimum", "energy_eV": -1.14, "lengths_Å": {"Hf125–O150": 4.13, "H151–O122": 0.97, "H124–N128": 1.03, "O150–H151": 2.13, "O122–H124": 2.0, "Hf100–N128": 2.56, "Hf125–N128": 3.27}, "other_bonds_since_the_reactants": "Hf108–O150 formed"}, {"state": "saddle 2", "is": "a saddle", "energy_eV": -0.97, "lengths_Å": {"Hf125–O150": 3.06, "H151–O122": 0.96, "H124–N128": 1.02, "O150–H151": 3.19, "O122–H124": 2.07, "Hf100–N128": 2.51, "Hf125–N128": 3.57}, "angles_deg": {"H151–O150–Hf125": 125, "N128–Hf125–O150": 171, "O150–H151–O122": 129, "H124–O122–H151": 116, "O122–H124–N128": 135, "Hf100–N128–H124": 96, "Hf125–N128–H124": 165}, "imaginary_wavenumber_per_cm": 84, "bonded_neighbours_Å": {"Hf100": "O109 2.09, O79 2.10, O103 2.10, O94 2.13, O112 2.19, O88 2.28, N128 2.51", "O122": "H151 0.96, Hf99 2.05", "H124": "N128 1.02", "Hf125": "O120 1.90, O115 1.93, O112 2.09, N140 2.05", "N128": "H124 1.02, C129 1.47, C127 1.48, Hf100 2.51", "O150": "H152 0.96, Hf108 2.04", "H151": "O122 0.96"}, "bader_charges_e": {"Hf100": 2.71, "O122": -1.26, "H124": 0.41, "Hf125": 2.54, "N128": -1.11, "O150": -1.25, "H151": 0.57}, "gap_eV": {"r²SCAN+rVV10": 3.36, "HSE06-D3(BJ)": 4.38}, "dipole_e_Å": 0.36, "other_bonds_since_the_reactants": "Hf108–O150 formed, and Hf106–O112 parted"}, {"state": "the path's end", "is": "a minimum", "energy_eV": -1.34, "lengths_Å": {"Hf125–O150": 2.19, "H151–O122": 0.96, "H124–N128": 1.02, "O150–H151": 3.89, "O122–H124": 2.05, "Hf100–N128": 2.46, "Hf125–N128": 3.88}, "bonded_neighbours_Å": {"Hf100": "O109 2.08, O79 2.13, O94 2.13, O103 2.15, O112 2.16, O88 2.28, N128 2.46", "O122": "H151 0.96, Hf99 2.06", "H124": "N128 1.02", "Hf125": "O120 1.91, O115 1.97, O150 2.19, O112 2.26, N140 2.05", "N128": "H124 1.02, C129 1.48, C127 1.48, Hf100 2.46", "O150": "H152 0.96, Hf125 2.19, Hf108 2.21", "H151": "O122 0.96"}, "bader_charges_e": {"Hf100": 2.72, "O122": -1.26, "H124": 0.41, "Hf125": 2.57, "N128": -1.1, "O150": -1.27, "H151": 0.57}, "gap_eV": {"r²SCAN+rVV10": 3.49, "HSE06-D3(BJ)": 4.46}, "dipole_e_Å": 0.43, "other_bonds_since_the_reactants": "Hf108–O150 formed, and Hf106–O112 parted"}, {"state": "the surface after the step", "is": "a minimum", "lengths_Å": {"Hf125–O150": 2.22, "H151–O122": 0.96, "O150–H151": 4.06}, "stiff_vibrations_per_cm": [3830, 3835], "bonded_neighbours_Å": {"Hf100": "O79 2.01, O109 2.07, O103 2.11, O94 2.12, O112 2.14, O88 2.25", "O122": "H151 0.96, Hf99 2.04", "Hf125": "O120 1.90, O115 1.99, O150 2.22, O112 2.26, N140 2.03", "O150": "H152 0.96, Hf108 2.21, Hf125 2.22", "H151": "O122 0.96"}, "bader_charges_e": {"Hf100": 2.7, "O122": -1.25, "Hf125": 2.57, "O150": -1.27, "H151": 0.57}, "gap_eV": {"r²SCAN+rVV10": 3.29, "HSE06-D3(BJ)": 4.28}, "band_edges_from_the_vacuum_eV": {"r²SCAN+rVV10": {"highest_filled": -5.19, "lowest_empty": -1.9}, "HSE06-D3(BJ)": {"highest_filled": -5.8, "lowest_empty": -1.53}}, "dipole_e_Å": 0.19, "other_bonds_since_the_reactants": "Hf108–O150 formed, and Hf106–O112 parted"}, {"state": "the leaving gas", "is": "a molecule of C₃H₉N", "lengths_Å": {"H124–N128": 1.01}, "bonded_neighbours_Å": {"H124": "N128 1.01", "N128": "H124 1.01, C129 1.45, C127 1.45"}, "bader_charges_e": {"H124": 0.33, "N128": -1.03}, "homo_lumo_gap_eV": {"r²SCAN+rVV10": 5.15, "HSE06-D3(BJ)": 5.6}}]}, "structures": {"about": "Positions in Å of the reacting groups and the atoms that hold them, with the vacuum along +z. The slab is periodic in its plane, so two bonded atoms may be printed a cell apart. The minima and saddles are r²SCAN+rVV10's.", "the path's start": "O79 -1.09 6.57 12.91; O88 -3.17 7.33 14.14; O94 0.00 5.08 15.03; Hf99 2.03 5.65 14.76; Hf100 -1.09 6.93 14.97; O103 0.89 7.50 14.84; Hf108 -6.83 7.15 15.18; O109 -1.49 8.97 15.27; O112 -2.56 5.33 15.70; O115 -5.10 6.29 16.02; O120 -3.68 8.68 16.75; O122 2.12 5.99 16.81; H124 1.40 6.54 17.14; Hf125 -3.52 6.84 17.19; C126 -0.94 5.60 19.55; C127 -0.86 5.61 18.03; N128 -1.26 6.87 17.34; C129 -0.73 8.03 18.06; H130 -1.92 5.93 19.90; H131 -0.18 6.24 20.00; H132 -0.76 4.58 19.91; H133 0.15 5.32 17.74; H134 -1.51 4.81 17.65; H135 -1.02 8.94 17.54; H136 0.37 8.03 18.11; H137 -1.10 8.09 19.09; N140 -4.17 6.62 19.10; O150 -7.54 7.07 17.29; H151 3.44 6.56 17.23; H152 -7.79 7.98 17.50", "saddle 1": "O79 -1.09 6.60 12.89; O88 -3.17 7.32 14.13; O94 -0.04 5.06 14.91; Hf99 2.01 5.64 14.71; Hf100 -1.06 6.93 14.93; O103 0.90 7.50 14.77; Hf108 -6.91 7.16 15.29; O109 -1.47 8.96 15.28; O112 -2.56 5.38 15.76; O115 -5.10 6.29 16.08; O120 -3.58 8.58 16.76; O122 1.70 5.82 16.80; H124 0.67 6.35 17.00; Hf125 -3.51 6.74 17.17; C126 -0.04 5.37 19.37; C127 -0.91 5.54 18.13; N128 -0.65 6.73 17.30; C129 -0.49 7.94 18.13; H130 -0.23 6.15 20.11; H131 1.02 5.38 19.12; H132 -0.27 4.41 19.84; H133 -0.80 4.66 17.50; H134 -1.95 5.51 18.51; H135 -0.44 8.81 17.49; H136 0.43 7.91 18.73; H137 -1.33 8.07 18.83; N140 -4.13 6.50 19.09; O150 -7.79 7.04 17.15; H151 2.51 6.25 17.17; H152 -7.93 7.92 17.51", "saddle 2": "O79 -1.07 6.65 12.92; O88 -3.20 7.35 14.08; O94 -0.19 5.05 14.93; Hf99 1.95 5.59 14.75; Hf100 -1.15 6.94 14.99; O103 0.89 7.44 14.96; Hf108 -6.95 7.17 15.25; O109 -1.53 8.96 15.36; O112 -2.71 5.77 15.99; O115 -5.29 6.13 16.01; O120 -3.76 8.66 16.76; O122 1.76 5.06 16.73; H124 0.57 6.68 17.19; Hf125 -3.99 6.84 17.25; C126 0.08 5.41 19.44; C127 -0.79 5.63 18.21; N128 -0.43 6.81 17.39; C129 -0.58 8.07 18.15; H130 -0.10 6.16 20.22; H131 1.14 5.43 19.18; H132 -0.14 4.43 19.87; H133 -0.70 4.76 17.56; H134 -1.83 5.72 18.51; H135 -0.09 8.87 17.59; H136 -0.13 8.01 19.14; H137 -1.64 8.32 18.25; N140 -4.01 6.43 19.26; O150 -7.01 7.32 17.29; H151 2.63 5.04 17.14; H152 -7.53 8.07 17.60", "the path's end": "O79 -1.08 6.64 12.93; O88 -3.21 7.37 14.06; O94 -0.23 5.05 14.95; Hf99 1.92 5.59 14.76; Hf100 -1.20 6.94 15.03; O103 0.89 7.43 14.98; Hf108 -6.91 7.14 15.20; O109 -1.53 8.97 15.37; O112 -2.82 5.90 16.02; O115 -5.37 6.00 15.99; O120 -3.77 8.77 16.75; O122 1.73 5.00 16.72; H124 0.54 6.60 17.20; Hf125 -4.31 7.03 17.29; C126 -0.05 5.33 19.41; C127 -0.88 5.60 18.17; N128 -0.45 6.77 17.37; C129 -0.58 8.03 18.12; H130 -0.18 6.09 20.18; H131 1.01 5.25 19.16; H132 -0.36 4.38 19.85; H133 -0.82 4.73 17.51; H134 -1.93 5.74 18.44; H135 -0.02 8.80 17.60; H136 -0.20 7.95 19.14; H137 -1.63 8.33 18.15; N140 -3.99 6.57 19.26; O150 -6.43 7.59 17.31; H151 2.60 4.93 17.12; H152 -6.79 8.41 17.67"}, "notes_on_the_results": {"doubts": ["This path's product lies 0.8 eV above the lowest that was found in r²SCAN+rVV10, so the rise to it is this path's alone, and the step's may be far lower."]}, "run_times": ["search for the lowest product with the learned potential PET-MAD and D3(BJ), 3 runs (152 to 175 atoms): 632 to 1,276 s each on 16 vCPUs (AMD EPYC).", "first guesses at the step's saddles with the learned potential PET-MAD and D3(BJ), 3 runs (152 to 175 atoms): 739 to 915 s each on 16 vCPUs (AMD EPYC, Intel Xeon).", "relaxations with a learned potential, and not DFT, 4 runs (139 to 162 atoms): 20 to 66 s each on one shared H100.", "checks of the proposed structures with the learned potential PET-MAD and D3(BJ), 4 runs (152 to 175 atoms): 88 to 397 s each on 8 vCPUs (AMD EPYC).", "r²SCAN+rVV10 relaxation in our DFT code, with the learned potential PET-MAD choosing the steps, 21 runs (126 to 162 atoms): 44 to 191 s each on 16 vCPUs (AMD EPYC).", "r²SCAN+rVV10 single point in our DFT code, with a search for lower electronic states, 26 runs (126 to 162 atoms): 99 to 246 s each on 16 vCPUs (AMD EPYC, Intel Xeon).", "r²SCAN+rVV10 relaxation of a molecule in our DFT code, with the learned potential PET-MAD choosing the steps (49 atoms): 60 s on 16 vCPUs (AMD EPYC).", "r²SCAN+rVV10 single point of a molecule in our DFT code, with a search for lower electronic states (49 atoms): 68 s on 16 vCPUs (AMD EPYC).", "search for the step's paths with the learned potential PET-MAD and D3(BJ) (152 atoms): 10,777 s on 16 vCPUs (AMD EPYC).", "searches for saddles and their ends with a learned potential, and not DFT, 3 runs (152 atoms): 51 to 285 s each on one shared H100.", "turning groups about their bonds, with no energies: 6 s on 4 vCPUs (AMD EPYC).", "r²SCAN+rVV10 relaxation of a molecule in our DFT code, with the learned potential PET-MAD choosing the steps, 3 runs (3 to 13 atoms): 12 to 44 s each on 8 vCPUs (AMD EPYC).", "r²SCAN+rVV10 single point of a molecule in our DFT code, with a search for lower electronic states, 3 runs (3 to 13 atoms): 15 to 80 s each on 8 vCPUs (AMD EPYC, Intel Xeon).", "r²SCAN+rVV10 search for saddles and their ends in our DFT code, with the learned potential PET-MAD choosing the steps (152 atoms): 2,136 s on 16 vCPUs (AMD EPYC).", "rev-vdW-DF2 single point in our DFT code, with a search for lower electronic states, 2 runs (139 to 149 atoms): 84 to 118 s each on 16 vCPUs (AMD EPYC).", "RPBE single point in our DFT code, with a search for lower electronic states, 2 runs (139 to 149 atoms): 76 to 86 s each on 16 vCPUs (AMD EPYC).", "HSE06-D3(BJ) single point in our DFT code, with a search for lower electronic states, 2 runs (139 to 149 atoms): 28 to 30 s each on one H200.", "ωB97M-V single point in our DFT code, with a search for lower electronic states, 2 runs (139 to 149 atoms): 49 to 52 s each on one H200.", "rev-vdW-DF2 single point of a molecule in our DFT code, with a search for lower electronic states, 2 runs (3 to 13 atoms): 11 to 27 s each on 8 vCPUs (AMD EPYC, Intel Xeon).", "RPBE single point of a molecule in our DFT code, with a search for lower electronic states, 2 runs (3 to 13 atoms): 6 to 16 s each on 8 vCPUs (AMD EPYC, Intel Xeon).", "HSE06-D3(BJ) single point of a molecule in our DFT code, with a search for lower electronic states, 2 runs (3 to 13 atoms): 12 to 33 s each on 8 vCPUs (AMD EPYC, Intel Xeon).", "ωB97M-V single point of a molecule in our DFT code, with a search for lower electronic states, 2 runs (3 to 13 atoms): 34 to 69 s each on 8 vCPUs (AMD EPYC).", "rev-vdW-DF2 single points on 5 structures in our DFT code, with a search for lower electronic states (152 atoms): 483 s on 16 vCPUs (AMD EPYC).", "RPBE single points on 5 structures in our DFT code, with a search for lower electronic states (152 atoms): 406 s on 16 vCPUs (AMD EPYC).", "HSE06-D3(BJ) single points on 5 structures in our DFT code, with a search for lower electronic states (152 atoms): 99 s on one H200.", "ωB97M-V single points on 5 structures in our DFT code, with a search for lower electronic states (152 atoms): 252 s on one H200.", "r²SCAN+rVV10 force constants by finite differences in our DFT code, 6 runs (139 to 152 atoms): 1,078 to 4,733 s each on 16 vCPUs (AMD EPYC, Intel Xeon).", "r²SCAN+rVV10 force constants by finite differences in our DFT code, 2 runs (3 to 13 atoms): 35 to 217 s each on 8 vCPUs (AMD EPYC)."]}